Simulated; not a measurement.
{"formula": "Sr3Sn2N2", "space_group": "P2_1/m", "property": "electric field gradients and quadrupole couplings", "method": {"name": "r²SCAN+rVV10", "program": "dft", "known_error": "In our tests on 74 crystals, 83 quadrupole couplings of various elements lay typically 10% from the measured ones, and within 25% four times in five, though small ones can be far off."}, "notes": ["The gradients are for atoms at rest. Vzz is the tensor's principal value of largest size. A coupling is the size of eQVzz/h, for the isotope's tabulated quadrupole moment Q (Stone, IAEA, INDC(NDS)-0833, 2021). A site's number counts its element's sites in the structure's order.", "Spin–orbit coupling is left out, which can move the gradients at and beside Sn. In our tests it moved some heavy elements' by next to nothing, and Bi's in Bi₂Se₃ by over half."], "caution": "Some of these results are doubtful; see the notes after them.", "structure": {"cell": {"a": 9.384, "b": 3.971, "c": 9.975, "beta": 111.52}, "sites": [["Sr", "2e", 0.0116, 0.25, 0.1642], ["Sr", "2e", 0.6381, 0.25, 0.8583], ["Sr", "2e", 0.8326, 0.25, 0.4472], ["Sn", "2e", 0.2732, 0.25, 0.8487], ["Sn", "2e", 0.3966, 0.25, 0.4347], ["N", "2e", 0.0669, 0.25, 0.6696], ["N", "2e", 0.1797, 0.25, 0.0124]], "relaxed_in": "r²SCAN+rVV10", "starting_structure": "a guess, made by putting other elements into another crystal's structure, and relaxing or resizing it with learned potentials"}, "values": {"sites": {"Sr1": {"Vzz_1e21_V_per_m2": -6.12, "asymmetry": 0.67, "isotope": "87Sr", "quadrupole_coupling_size_MHz": 45.1, "highest_NQR_line_MHz": 7.24}, "Sr2": {"Vzz_1e21_V_per_m2": 7.39, "asymmetry": 0.45, "isotope": "87Sr", "quadrupole_coupling_size_MHz": 54.5, "highest_NQR_line_MHz": 8.93}, "Sr3": {"Vzz_1e21_V_per_m2": 2.07, "asymmetry": 0.97, "isotope": "87Sr", "quadrupole_coupling_size_MHz": 15.2, "highest_NQR_line_MHz": 2.33}, "Sn1": {"Vzz_1e21_V_per_m2": -17.5, "asymmetry": 0.94}, "Sn2": {"Vzz_1e21_V_per_m2": -6.62, "asymmetry": 0.65}, "N1": {"Vzz_1e21_V_per_m2": 2.93, "asymmetry": 0.58, "Vzz_axis": "at 12° to its shortest bond (to Sn)", "isotope": "14N", "quadrupole_coupling_size_MHz": 1.45, "highest_NQR_line_MHz": 1.3}, "N2": {"Vzz_1e21_V_per_m2": 3.12, "asymmetry": 0.63, "Vzz_axis": "towards a neighbouring Sn", "isotope": "14N", "quadrupole_coupling_size_MHz": 1.54, "highest_NQR_line_MHz": 1.4}}}, "ground_state": {"method": "r²SCAN+rVV10", "program": "dft", "energy_above_hull_meV_per_atom": 30, "magnetic_order": "none"}, "notes_on_the_results": {"notes": ["By Löwdin's projections, N1's p orbital along the axis of Vzz holds 1.29 electrons, and the two across it 1.45 each on average; N2's p orbital along the axis of Vzz holds 1.29 electrons, and the two across it 1.46 each on average. These counts move charge from anions to cations, so they compare only between sites with like neighbours, and to about 0.03 electron. In our tests an imbalance of under 0.2 electron followed the gradient poorly.", "At Sr1, Sr2, Sr3, Sn1 and Sn2, a coarser mesh of k-points may change the gradient by up to a quarter, or by 0.04 × 10²¹ V/m² where it is small.", "Where the asymmetry is near 1, Vzz's sign and axis say little."]}, "run_times": {"this_property": ["r²SCAN+rVV10 single point with electric field gradients, 2 runs (14 atoms): 14 s (270 k-points) and 22 s (528 k-points) on 16 vCPUs (AMD EPYC).", "r²SCAN+rVV10 single point (14 atoms, 270 k-points): 29 s on 16 vCPUs (Intel Xeon).", "Together these used 17 vCPU-minutes."]}}